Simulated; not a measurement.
{"formula": "Ti3P", "space_group": "I-4", "property": "relaxed structure and formation energy", "method": {"name": "r²SCAN", "program": "dft", "known_error": "On compounds other than oxides and halides in our tests, it missed measured formation enthalpies by 0.06 eV per atom and volumes by 1.6% on average. Its competing phases and elements may have used any of our builds. Put on one zero, their energies agreed within 0.13 meV per atom in nine of ten, but about one magnetic run in fifty ended in another state."}, "notes": ["A learned potential took the relaxation's first steps, and DFT finished it. No distortion of lower symmetry was looked for, except any that an order of spins or orbitals brings, so the crystal may be unstable against one.", "The hull is built from a list of measured and predicted phases of these elements, in the same method. Most of those were relaxed by a learned potential and then loosely by DFT, which in a few left the potential's cell as it was.", "In our tests the cohesive energies of 22 transition metals missed by 0.4 eV per atom on average, and a compound carries its elements' errors in proportion.", "The states at the Fermi level are averaged over about 0.1 eV.", "A label such as Ti1 counts that element's sites, in the structure's order.", "The formation energy is relative to ω-Ti (lower in r²SCAN than its usual form) and black P (measured enthalpies usually start from red P or else from white P, which lies higher)."], "structure": {"cell": {"a": 9.967, "c": 4.946}, "sites": [["Ti", "8g", 0.0285, 0.1388, 0.2277], ["Ti", "8g", 0.0816, 0.6091, 0.0194], ["Ti", "8g", 0.1805, 0.717, 0.4998], ["P", "8g", 0.0409, 0.2079, 0.7226]], "relaxed_in": "r²SCAN", "before_relaxation": {"source": "a calculated one from the Alexandria database", "space_group": "I-4", "cell": {"a": 9.98, "c": 4.948}, "sites": [["Ti", "8g", 0.028, 0.1385, 0.2281], ["Ti", "8g", 0.0815, 0.609, 0.0191], ["Ti", "8g", 0.1808, 0.7171, 0.4989], ["P", "8g", 0.0404, 0.2084, 0.7228]]}}, "values": {"formation_energy_eV_per_atom": -0.911, "energy_above_hull_meV_per_atom": 16, "cohesive_energy_eV_per_atom": 5.27, "band_gap_eV": 0.0, "states_at_fermi_level_per_eV_per_atom": 0.62, "unenhanced_sommerfeld_coefficient_mJ_per_K2_per_mol_of_atoms": 1.47, "density_g_per_cm3": 4.72, "volume_Å3_per_atom": 15.35, "magnetic_order": "none", "dimensions_of_bonding": 3, "is_polar": false, "nearest_neighbours_Å": {"Ti–P": 2.49}, "neighbours": {"Ti1": "4 P at 2.54 to 2.59 Å and 10 Ti at 2.83 to 3.35 Å", "Ti2": "2 P at 2.51 and 2.64 Å and 12 Ti at 2.72 to 3.28 Å", "Ti3": "3 P (1 at 2.49, 1 at 2.58 and 1 at 2.67 Å) and 10 Ti at 2.79 to 3.19 Å", "P": "9 Ti at 2.49 to 2.67 Å"}, "lowest_mixture_of_other_formulas": [{"formula": "Ti2P", "space_group": "Pnma", "share_of_atoms": 0.75, "formation_energy_eV_per_atom": -1.165, "structure_is_from": "OQMD"}, {"formula": "Ti", "share_of_atoms": 0.25}], "energy_above_that_mixture_meV_per_atom": -37}, "measured": ["Measured on Ti3P (P42/n): density 4.64 g/cm³ (X-ray)."], "notes_on_the_results": {"notes": ["Through its 4 P, Ti1 shares edges with 7 Ti, and corners with 18 Ti (Ti–P–Ti 68 to 148°). Through its 2 P, Ti2 shares an edge with 1 Ti, and corners with 14 Ti (Ti–P–Ti 68 to 146°). Through its 3 P, Ti3 shares edges with 3 Ti, and corners with 18 Ti (Ti–P–Ti 68 to 139°).", "The crystal lies 16 meV per atom above another structure of this formula, one from the Materials Project in space group P4_2/n. That structure has a formation energy of −0.927 eV per atom and 15.3 Å³ per atom, and is listed with 32 atoms in its primitive cell. On its own mesh of k-points, that structure's gap is zero in r²SCAN (a full calculation may find another magnetic order, and a gap that differs by about 1 eV). The Materials Project or the COD lists a sample in that space group.", "No lower state came from starting with parallel spins."]}, "run_times": {"relaxation_and_ground_state": ["The learned potential PET-MAD, first guess at the structure, which DFT may not use (16 atoms): 13 s on 4 vCPUs (AMD EPYC).", "r²SCAN single point, 2 runs (16 atoms): 22 s (160 k-points, light settings) and 24 s (45 k-points, spin-polarised) on 4 vCPUs (AMD EPYC).", "r²SCAN single point, 3 runs (16 atoms): from 11 s (160 k-points, spin-polarised, light settings) to 16 s (375 k-points) on 16 vCPUs (AMD EPYC), summing to 40 s.", "r²SCAN relaxation (16 atoms, 160 k-points, 4 steps): 13 s on 16 vCPUs (AMD EPYC).", "r²SCAN single point with band energies (16 atoms, 180 k-points, bands at 166 k-points): 24 s on 16 vCPUs (AMD EPYC).", "Together these used 24 vCPU-minutes."]}}